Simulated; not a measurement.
{"formula": "NiRe2O8·4H2O", "space_group": "P-1", "property": "effective masses", "method": {"name": "r²SCAN+U+rVV10 without spin–orbit coupling or phonons, as the bare bands' conductivity masses, averaged over each edge's carriers at 300 K", "program": "The DFT code and BoltzTraP2 26.3.1"}, "notes": ["A carrier's mass is the harmonic mean over directions.", "The distance to the next band is the least at one k-point, among the states within 0.1 eV of the edge.", "A density-of-states mass is that of one band with both spins which would hold as many carriers.", "Spin–orbit coupling on its heavy atoms can change the masses markedly.", "The moments are held in their order, which a real crystal may have lost at 300 K. Another order, even of nearly the same energy, can halve or double a heavy mass.", "Values are capped at 50 mₑ. A heavier mass is only rough, and the interpolation's noise can make it far too light.", "These masses can depend strongly on the U, and with the same U two codes differed by a quarter in one of our tests. Real carriers in such a crystal may hop as small polarons, which are left out.", "Coordinates of k are in the reciprocal axes of the conventional cell.", "The remaining notes are on the crystal's structure and ground state.", "In our tests on oxides of divalent Mn or Ni, the gap in r²SCAN with a U was mostly too narrow, by up to 1.8 eV.", "r²SCAN+U+rVV10 can choose the wrong magnetic order, or give one to a crystal that really has none."], "caution": "Some of these results are doubtful; see the notes after them.", "values": {"electron_mass_mₑ": 3.7, "electron_masses_by_direction_mₑ": {"at 2° from [1−1−1]": 1.5, "at 15° from [11−1]": 9.1, "at 15° from [1−11]": 34}, "electron_density_of_states_mass_mₑ": 3.6, "effective_density_of_conduction_states_at_300_K_per_cm3": 1.7e+20, "conduction_bottom_at": "zone-boundary point k = (0, 0, 0.5)", "distance_to_the_next_conduction_band_of_its_spin_eV": 0.14, "distance_to_the_conduction_bottom_of_the_other_spin_eV": 0.16, "hole_mass_mₑ": 13, "hole_masses_by_direction_mₑ": {"along b": 4.9, "at 5° from [10−1]": "over 50", "at 7° from [1−11]": "over 50"}, "hole_density_of_states_mass_mₑ": 10, "effective_density_of_valence_states_at_300_K_per_cm3": 8.4e+20, "valence_top_at": "zone-boundary point k = (0.5, 0, 0)", "distance_to_the_next_valence_band_of_its_spin_eV": 0.24, "distance_to_the_valence_top_of_the_other_spin_eV": 0.36}, "structure": {"cell": {"a": 6.807, "b": 6.289, "c": 6.89, "alpha": 66.06, "beta": 70.04, "gamma": 72.07}, "sites": [["Ni", "1a", 0, 0, 0], ["Re", "2i", 0.4269, 0.6727, 0.7108], ["O", "2i", 0.0188, 0.3341, 0.7822], ["O", "2i", 0.1225, 0.0837, 0.1849], ["O", "2i", 0.2984, 0.8993, 0.8197], ["O", "2i", 0.3031, 0.3191, 0.3863], ["O", "2i", 0.3263, 0.7186, 0.496], ["O", "2i", 0.386, 0.4047, 0.9112], ["H", "2i", 0.1259, 0.3303, 0.6459], ["H", "2i", 0.104, 0.5457, 0.2598], ["H", "2i", 0.1951, -0.0433, 0.2915], ["H", "2i", 0.2198, 0.1928, 0.0925]], "relaxed_in": "r²SCAN+U+rVV10 (U = 2.4 eV on Ni)", "starting_structure": "a measured one from the Crystallography Open Database"}, "ground_state": {"method": "r²SCAN+U+rVV10", "program": "dft", "energy_above_hull_meV_per_atom": 0, "magnetic_order": "ferromagnetic", "kind_of_order_is_decided_in_this_method": false}, "notes_on_the_results": {"notes": ["Holes, whose edge lies at the zone-boundary point k = (0.5, 0, 0): 4.88 mₑ along b, 100 at 5° from [10−1] and 130 at 7° from [1−11], with a harmonic mean of 13.5. Their density-of-states mass, that of one band with both spins which would hold as many carriers as all their valleys do, is 10.4 mₑ. At the edge's own wavevector, the next band of its spin lies 0.38 eV lower. Among the states within 0.1 eV of the edge, that vertical distance falls to about 0.24 eV. The other spin's edge lies about 0.36 eV lower.", "The remaining notes are on the crystal's structure and ground state.", "Its volume ends 8% smaller and its cell's b ends 7% shorter than in the measured structure from which it began. The calculation leaves out thermal and zero-point expansion.", "The magnetic order is undecided, since the lowest states are too close to rank with confidence.", "The gap depends on the order: in r²SCAN+U+rVV10 and on the same k-points, another state, with opposed spins and no net moment, has a gap that is 0.10 eV wider."], "on_the_method": {"known_error": "We have no test on magnets or on crystals of molecules or on bands as narrow as its electrons' and holes', whose masses depend strongly on the functional and the U, and whose real carriers often hop as small polarons."}}, "run_times": {"this_property": ["r²SCAN+U+rVV10 single point with band energies, 5 runs (23 atoms, 180 k-points, spin-polarised): from 16 s (bands at 7 k-points) to 41 s (bands at 320 k-points) on 16 vCPUs (AMD EPYC), summing to 2.7 min.", "BoltzTraP2, band interpolation and Boltzmann transport (23 atoms, 12 bands, 395 irreducible k-points): 11 s on 4 vCPUs (AMD EPYC).", "Together these used 44 vCPU-minutes."]}}